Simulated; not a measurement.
{"material": "amorphous SiO₂/largely crystalline HfO₂ with an oxide layer of Sr, at 10.9×10¹⁴ cations/cm²", "family": "thinner and thicker dipole layers between amorphous silica and largely crystalline hafnia", "design": {"dopant": "Sr", "codopant": null, "share": 50, "cations": 12}, "added_cations_1e14_per_cm2": {"Sr": 10.88}, "method": "Learned potentials made this structure. NEP89 quenched the two films, and PET-MAD relaxed them, and then, with every mass set to 25 u, melted the middle of the stack at 5000 K, held it at 3200 K for 4.5 ps, cooled it to 1400 K in 9 ps and then to 100 K, and relaxed it. r²SCAN at 500 eV (PAW, Γ point, dipole correction) then relaxed it for up to 12 steps, towards 0.12 eV/Å. Atoms tagged 0 stayed where the potentials put them, and those tagged 2 moved as one body. The undoped stacks' and crystalline oxides' values were calculated beforehand in the DFT code, with the same PAW files. A threshold shift is the vacuum step of a blank, which is the same stack with a layer of HfO₂, less this stack's. The blank's layer has as many cations as this one. What HSE06 adds to the blank is taken from a blank with eight. No cell was tested for whether bonds still join the silica to the hafnia.", "check_against_measurements": "At this dose the method failed its check. With La, Al and Y, mean shifts from the blank were 0.37 V off, where predicting no shift gives 0.29, though the three came out in the measured order. From the stack with no layer, which wasn't the check's zero, they were 0.20 V off. The measured values were interpolated or scaled from other doses, and the other elements and quantities are unchecked at this one. Measured with Sr alone, in other stacks: the most negative of five caps of unknown dose (Kirsch et al., Applied Physics Letters, 2008), whose shifts were 0.25 to 0.6 V in size (Sivasubramani et al., VLSI Symposium 2007).", "limits": "There is no silicon channel, gate metal or fixed charge, and the layer was put at the interface by hand. The potentials have no explicit long-range electrostatics. PET-MAD's energies favour large dipoles more than r²SCAN's do, so it probably exaggerates differences between layers. The slab's free faces can set its gap. The melt's height is fixed by an assumed volume for each oxide, which the added thickness mostly repeats.", "note": "This is one small glass. Its step scatters from glass to glass by 0.6 to 1.2 V, depending on the layer, so only the mean of many is a prediction. A state's shares are as the DFT code divides it among the atoms, and another division would give other shares.", "zero_of_the_shifts": "The blank only adds HfO₂ to HfO₂, which should shift nothing, yet its vacuum step lies 0.41 ± 0.05 V from that of the stack with no layer, for an unknown cause. So the zero of these shifts is unsure by about that much, and those from the blank were mostly more negative than the measured ones.", "threshold_shift_of_all_cells_V": {"mean": -1.608, "standard_error": 0.092, "cells": 128, "mean_from_the_stack_with_no_layer": -1.198}, "r2SCAN": {"vacuum_step_hafnia_less_silica_eV": -1.628, "slab_gap_eV": 3.648, "highest_filled_state_shares": {"O": 0.96, "Si": 0.02, "Hf": 0.0, "Sr": 0.02}, "lowest_empty_state_shares": {"O": 0.42, "Si": 0.0, "Hf": 0.57, "Sr": 0.01}, "threshold_shift_V": -0.176, "largest_force_left_eV_per_angstrom": 0.279, "dopants": {"Sr": {"effective_coordination_number": 5.89, "oxygen_bond_angstrom": 2.566, "share_of_its_oxygens_on_Si": 0.48, "share_of_its_oxygens_on_Hf": 0.64}}, "Si_O_Si_bridges": 40, "oxygens_on_one_Si": 16, "O_O_bonds": 0}, "structure_from_the_learned_potentials": {"cell_angstrom": [10.5, 10.5, 30.0], "elements": "O O Si O O O O Si O O O Si O O O Si O Si Si O O O O O O O Si O Si Si O O O Si O O Si O Si O Si O O O O Si O O Si O Si O O O O Si O O Si O O Si Si O O Si Si O Si Si O O O O Hf O O O O O O O O O Hf Hf O Hf Hf O O Hf O Hf O O O Hf O Hf Hf O O O O O O Hf Hf O O O Hf Hf O O Hf O Hf O O Hf O O O Hf O O O O Hf Hf O Hf O O O Hf O O O O Hf Hf Sr Sr Sr Sr Sr O O O Sr O O Sr O O Sr Sr Sr O O O Sr O Sr O", "tags": "100010011000011001001011001001101010111110011001111100111000010011110011221211122212221211122112112121212221221112121211222212211112221121112121111111111111111111111111", "positions_angstrom": [[6.522, 9.172, 9.696], [10.329, 9.98, 5.302], [3.38, 1.358, 6.005], [6.757, 5.049, 8.199], [0.371, 9.063, 9.931], [6.169, 8.656, 5.502], [4.841, 9.188, 7.684], [4.511, 8.837, 12.064], [4.874, 4.665, 12.952], [3.032, 5.545, 5.077], [8.821, 7.913, 5.378], [7.364, 7.682, 6.045], [7.902, 3.769, 6.23], [8.71, 7.545, 9.933], [2.997, 2.334, 10.211], [0.332, 0.782, 6.12], [10.494, 8.426, 7.41], [4.088, 2.13, 9.035], [10.331, 9.633, 8.499], [9.469, 2.91, 8.226], [9.539, 4.499, 10.691], [4.723, 3.605, 8.826], [5.5, 5.541, 10.446], [5.076, 0.842, 9.439], [10.488, 4.592, 6.522], [1.016, 7.548, 5.111], [10.217, 3.551, 9.526], [3.54, 8.05, 5.739], [9.413, 3.357, 6.665], [5.486, 5.867, 12.045], [0.408, 2.348, 10.379], [0.295, 0.471, 7.724], [0.056, 9.598, 17.066], [10.304, 8.426, 5.78], [4.506, 7.193, 12.279], [1.853, 0.997, 5.685], [2.848, 9.424, 14.63], [9.161, 9.015, 12.041], [7.775, 1.668, 15.091], [1.204, 9.219, 14.678], [1.787, 2.747, 11.226], [9.912, 2.078, 5.798], [6.963, 6.157, 5.742], [6.902, 3.276, 10.405], [0.853, 4.582, 8.964], [3.625, 4.202, 5.843], [1.872, 6.428, 7.242], [3.276, 9.283, 13.053], [7.84, 8.531, 9.009], [4.12, 9.134, 10.469], [6.056, 4.312, 9.519], [1.965, 2.03, 12.622], [3.558, 1.579, 7.612], [3.666, 2.724, 5.153], [1.579, 4.397, 11.526], [5.036, 9.704, 9.245], [9.383, 7.968, 15.573], [4.324, 0.111, 5.538], [2.386, 6.914, 5.758], [5.187, 4.408, 6.21], [7.48, 7.823, 7.645], [9.9, 8.121, 10.944], [4.714, 9.126, 6.083], [2.556, 3.998, 7.066], [0.215, 6.796, 11.498], [0.141, 5.178, 11.786], [0.392, 8.499, 15.887], [5.886, 9.527, 12.528], [6.7, 4.818, 6.587], [1.29, 4.928, 7.478], [10.096, 4.784, 13.241], [8.729, 9.894, 8.787], [6.425, 5.782, 24.859], [1.175, 8.536, 23.098], [2.61, 3.857, 16.952], [1.167, 5.808, 22.907], [6.165, 1.899, 15.274], [2.495, 3.892, 14.981], [1.691, 5.355, 18.229], [4.679, 8.538, 23.087], [4.678, 0.563, 22.902], [6.425, 0.532, 24.854], [8.146, 7.385, 18.305], [2.923, 5.784, 24.853], [9.928, 9.656, 23.396], [8.173, 1.819, 24.491], [3.016, 4.638, 21.267], [8.174, 7.068, 24.488], [1.215, 1.903, 20.975], [3.178, 1.847, 20.94], [1.048, 3.365, 19.75], [4.675, 1.821, 24.485], [4.674, 3.287, 23.096], [4.987, 1.084, 20.846], [8.418, 3.888, 18.71], [9.925, 8.221, 24.923], [6.531, 4.54, 21.284], [8.177, 0.303, 20.718], [6.423, 8.223, 24.91], [4.842, 5.574, 20.629], [4.675, 7.073, 24.48], [7.093, 5.572, 16.28], [6.423, 2.973, 24.92], [6.774, 1.95, 20.464], [1.171, 3.284, 23.095], [9.922, 5.779, 24.859], [8.181, 8.533, 23.098], [1.14, 8.988, 20.345], [9.92, 4.403, 23.389], [9.922, 2.971, 24.916], [0.399, 7.135, 20.203], [9.829, 4.694, 21.235], [8.232, 3.58, 20.592], [2.921, 4.404, 23.389], [9.728, 9.493, 21.24], [2.928, 8.223, 24.91], [4.31, 8.58, 19.893], [9.928, 0.531, 24.868], [2.84, 7.055, 17.581], [5.722, 7.369, 20.625], [2.922, 2.972, 24.916], [2.928, 9.656, 23.385], [8.18, 0.557, 22.91], [4.676, 5.808, 22.903], [3.238, 6.725, 19.812], [1.173, 1.82, 24.488], [2.929, 0.532, 24.852], [3.835, 5.628, 16.631], [4.643, 0.02, 19.22], [6.358, 9.952, 21.269], [6.351, 6.795, 17.551], [6.425, 4.404, 23.39], [8.171, 3.28, 23.096], [1.172, 7.07, 24.487], [9.427, 1.905, 20.78], [5.614, 5.311, 18.811], [8.172, 5.807, 22.907], [1.365, 5.31, 20.275], [6.763, 8.464, 16.314], [2.911, 9.358, 21.267], [1.17, 0.561, 22.907], [4.704, 8.028, 17.992], [6.431, 9.656, 23.385], [8.474, 9.144, 17.145], [3.201, 6.052, 14.223], [7.801, 3.996, 12.587], [8.451, 7.122, 20.824], [4.074, 2.396, 13.863], [2.382, 0.61, 17.704], [3.482, 8.262, 15.574], [6.963, 6.226, 12.568], [8.09, 0.281, 15.952], [9.434, 5.5, 16.839], [1.15, 7.161, 16.404], [8.228, 10.342, 18.793], [7.61, 0.424, 11.409], [8.64, 2.839, 15.853], [1.077, 2.553, 16.857], [9.674, 1.853, 17.973], [7.621, 8.097, 13.813], [0.428, 2.642, 14.422], [8.204, 1.643, 13.514], [2.316, 8.818, 18.712], [0.935, 0.441, 19.694], [5.309, 10.318, 16.561], [3.96, 2.552, 17.414], [6.262, 3.522, 17.228], [3.272, 0.355, 15.249]]}, "structure_after_r2SCAN": {"cell_angstrom": [10.5, 10.5, 30.0], "elements": "O O Si O O O O Si O O O Si O O O Si O Si Si O O O O O O O Si O Si Si O O O Si O O Si O Si O Si O O O O Si O O Si O Si O O O O Si O O Si O O Si Si O O Si Si O Si Si O O O O Hf O O O O O O O O O Hf Hf O Hf Hf O O Hf O Hf O O O Hf O Hf Hf O O O O O O Hf Hf O O O Hf Hf O O Hf O Hf O O Hf O O O Hf O O O O Hf Hf O Hf O O O Hf O O O O Hf Hf Sr Sr Sr Sr Sr O O O Sr O O Sr O O Sr Sr Sr O O O Sr O Sr O", "tags": "100010011000011001001011001001101010111110011001111100111000010011110011221211122212221211122112112121212221221112121211222212211112221121112121111111111111111111111111", "positions_angstrom": [[6.504, 9.193, 9.694], [10.329, 9.98, 5.302], [3.38, 1.358, 6.005], [6.757, 5.049, 8.199], [0.439, 9.037, 9.876], [6.169, 8.656, 5.502], [4.841, 9.188, 7.684], [4.314, 9.075, 11.868], [4.794, 4.938, 12.765], [3.032, 5.545, 5.077], [8.821, 7.913, 5.378], [7.364, 7.682, 6.045], [7.902, 3.769, 6.23], [8.731, 7.555, 9.904], [2.951, 2.392, 10.14], [0.332, 0.782, 6.12], [10.494, 8.426, 7.41], [4.083, 2.154, 9.015], [10.331, 9.633, 8.499], [9.469, 2.91, 8.226], [9.439, 4.524, 10.63], [4.723, 3.605, 8.826], [5.328, 5.717, 10.245], [5.148, 0.907, 9.395], [10.488, 4.592, 6.522], [1.016, 7.548, 5.111], [10.184, 3.596, 9.515], [3.54, 8.05, 5.739], [9.413, 3.357, 6.665], [5.425, 6.1, 11.826], [0.346, 2.355, 10.334], [0.295, 0.471, 7.724], [-0.28, 9.477, 16.747], [10.304, 8.426, 5.78], [4.49, 7.45, 12.101], [1.853, 0.997, 5.685], [2.564, 9.698, 14.255], [9.226, 9.174, 11.883], [7.696, 1.562, 14.6], [0.934, 9.549, 14.393], [1.723, 2.747, 11.155], [9.912, 2.078, 5.798], [6.963, 6.157, 5.742], [6.76, 3.416, 10.525], [0.851, 4.596, 8.969], [3.625, 4.202, 5.843], [1.872, 6.428, 7.242], [2.941, 9.376, 12.701], [7.833, 8.541, 9.013], [3.967, 9.254, 10.265], [5.988, 4.406, 9.519], [1.972, 1.958, 12.49], [3.558, 1.579, 7.612], [3.666, 2.724, 5.153], [1.393, 4.365, 11.594], [5.046, 9.76, 9.188], [9.219, 7.964, 15.041], [4.324, 0.111, 5.538], [2.386, 6.914, 5.758], [5.187, 4.408, 6.21], [7.48, 7.823, 7.645], [9.927, 8.169, 10.894], [4.714, 9.126, 6.083], [2.556, 3.998, 7.066], [0.175, 6.809, 11.508], [-0.059, 5.193, 11.781], [0.172, 8.573, 15.455], [5.581, 9.916, 12.362], [6.7, 4.818, 6.587], [1.29, 4.928, 7.478], [9.843, 4.876, 13.24], [8.725, 9.907, 8.778], [6.339, 5.982, 24.194], [1.089, 8.736, 22.433], [2.521, 4.129, 16.445], [1.081, 6.009, 22.242], [6.126, 2.009, 14.734], [2.284, 4.203, 14.534], [1.721, 5.616, 17.704], [4.593, 8.738, 22.422], [4.592, 0.763, 22.237], [6.34, 0.732, 24.189], [7.815, 7.241, 17.605], [2.837, 5.984, 24.188], [9.842, 9.856, 22.731], [8.088, 2.019, 23.826], [2.931, 4.827, 20.628], [8.088, 7.268, 23.824], [1.138, 2.111, 20.36], [3.1, 2.05, 20.202], [0.956, 3.589, 19.17], [4.589, 2.021, 23.82], [4.588, 3.487, 22.431], [4.907, 1.285, 20.184], [8.413, 3.984, 18.098], [9.839, 8.421, 24.258], [6.458, 4.697, 20.632], [8.07, 0.43, 20.062], [6.337, 8.424, 24.246], [4.756, 5.743, 19.986], [4.589, 7.273, 23.815], [6.935, 5.274, 15.556], [6.337, 3.174, 24.255], [6.69, 2.124, 19.741], [1.085, 3.484, 22.431], [9.836, 5.979, 24.194], [8.095, 8.733, 22.433], [1.085, 9.19, 19.659], [9.834, 4.603, 22.724], [9.836, 3.172, 24.251], [0.307, 7.351, 19.545], [9.743, 4.889, 20.595], [8.171, 3.726, 19.962], [2.836, 4.604, 22.724], [9.652, 9.697, 20.58], [2.842, 8.423, 24.245], [4.384, 8.764, 19.342], [9.842, 0.731, 24.203], [2.76, 7.35, 17.028], [5.728, 7.488, 20.055], [2.836, 3.173, 24.251], [2.842, 9.856, 22.72], [8.095, 0.758, 22.246], [4.59, 6.008, 22.238], [3.202, 7.03, 19.3], [1.087, 2.02, 23.823], [2.844, 0.732, 24.188], [3.897, 5.998, 16.021], [4.614, 0.235, 18.56], [6.222, 10.111, 20.607], [5.95, 6.591, 16.624], [6.339, 4.605, 22.725], [8.086, 3.48, 22.431], [1.086, 7.27, 23.822], [9.333, 2.038, 20.12], [5.425, 5.313, 18.179], [8.086, 6.008, 22.242], [1.256, 5.533, 19.71], [6.53, 8.276, 15.578], [2.854, 9.594, 20.604], [1.084, 0.761, 22.242], [4.699, 8.19, 17.461], [6.346, 9.856, 22.72], [8.186, 8.975, 16.623], [2.821, 6.324, 13.649], [7.4, 4.216, 13.082], [8.306, 7.26, 20.088], [3.996, 2.673, 13.666], [2.528, 0.939, 17.283], [3.271, 8.546, 15.17], [6.936, 6.422, 12.236], [7.771, 0.081, 15.306], [9.282, 5.502, 16.156], [1.071, 7.274, 15.8], [7.992, 10.313, 18.198], [7.486, 0.914, 10.952], [8.596, 2.638, 15.457], [1.064, 2.746, 16.433], [9.682, 1.835, 17.474], [7.467, 8.452, 13.294], [0.316, 2.635, 14.072], [8.211, 1.678, 13.075], [2.249, 9.081, 18.035], [0.865, 0.658, 19.068], [5.214, 10.234, 15.832], [3.934, 2.857, 16.753], [6.298, 3.321, 16.894], [3.106, 0.594, 14.835]]}, "run_times": ["melt and quench of 2 cells with the learned potential PET-MAD, 64 runs (168 atoms): 3,206 to 5,577 s each on 4 vCPUs (AMD EPYC, Intel Xeon).", "r²SCAN relaxation, 128 runs (168 atoms): 98 to 1,326 s each on 16 vCPUs (AMD EPYC, Intel Xeon).", "HSE06 single point, 4 runs (168 atoms): 426 to 1,154 s each on 16 vCPUs (AMD EPYC, Intel Xeon)."]}